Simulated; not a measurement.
{"series": "Zn0.67Mg0.33O with n Zr on cation sites and n cation vacancies, in a cell of 48 formula units, stress-free", "what_changes": "the number n", "about": "These values are gathered from the members' own records, and the series may have further members that aren't given here. A pair of members is compared in the methods that have both. The methods disagree on it if two put it in opposite orders, each by more than any stated margin, and it's otherwise too close to tell if one is within that margin. Signs are counted likewise. A percentage is null where the mean size is within the margin. Agreement between methods doesn't show that they're right.", "quantities": [{"quantity": "the rock salt phase's energy over the wurtzite phase's, in meV per formula unit", "methods_and_checks": ["DFT, from structures that the learned potential PET-MAD proposed. Each semilocal functional has its own relaxations, and any other method is a single point on those of r²SCAN+rVV10. Rock salt's cations are always quasi-random. The nearest checks against measurements follow, for r²SCAN+rVV10. The dopant's share past which rock salt is lower than wurtzite, against where it first appears in films: 33% off on 4 values (mark 25%). This missed our marks. It's 49% against 35 to 40% in AlScN, 37% against 58% in ZnMgO, and 19% against 30% in AlCrN."], "members": [{"member": "n = 0 (Zn32Mg16O48)", "r²SCAN+rVV10": 15.5, "r²SCAN": 65.0, "PBEsol": 72.9, "LDA": 50.8, "HSE06": 116.6}, {"member": "n = 1 (Zn30Mg16ZrO48)", "r²SCAN+rVV10": -17.4, "r²SCAN": 30.4, "PBEsol": 37.9, "LDA": 14.0, "HSE06": 79.1}, {"member": "n = 2 (Zn28Mg16Zr2O48)", "r²SCAN+rVV10": -35.2, "r²SCAN": 9.8, "PBEsol": 15.3, "LDA": -9.8, "HSE06": 55.5}], "agreement": {"margin": 2.0, "all methods": {"on_each_member's_sign": {"agree": 1, "disagree": 2}, "on_each_pair's_order": {"agree": 3, "disagree": 0}}, "r²SCAN against r²SCAN+rVV10": {"on_each_member's_sign": {"agree": 1, "disagree": 2}, "on_each_pair's_order": {"agree": 3, "disagree": 0}, "mean_difference": 47.4, "mean_absolute_difference_as_percent_of_the_mean_size": 209.0, "mean_absolute_difference_in_changes_between_members_as_percent_of_their_mean_size": 8.9}, "PBEsol against r²SCAN+rVV10": {"on_each_member's_sign": {"agree": 1, "disagree": 2}, "on_each_pair's_order": {"agree": 3, "disagree": 0}, "mean_difference": 54.4, "mean_absolute_difference_as_percent_of_the_mean_size": 239.6, "mean_absolute_difference_in_changes_between_members_as_percent_of_their_mean_size": 13.6}, "LDA against r²SCAN+rVV10": {"on_each_member's_sign": {"agree": 2, "disagree": 1}, "on_each_pair's_order": {"agree": 3, "disagree": 0}, "mean_difference": 30.7, "mean_absolute_difference_as_percent_of_the_mean_size": 135.2, "mean_absolute_difference_in_changes_between_members_as_percent_of_their_mean_size": 19.5}, "HSE06 against r²SCAN+rVV10": {"on_each_member's_sign": {"agree": 1, "disagree": 2}, "on_each_pair's_order": {"agree": 3, "disagree": 0}, "mean_difference": 96.1, "mean_absolute_difference_as_percent_of_the_mean_size": 423.3, "mean_absolute_difference_in_changes_between_members_as_percent_of_their_mean_size": 20.5}}}, {"quantity": "the wurtzite phase's gap, in eV", "methods_and_checks": ["DFT, from structures that the learned potential PET-MAD proposed. Each semilocal functional has its own relaxations, and any other method is a single point on those of r²SCAN+rVV10. The gap counts a defect's level. The nearest checks against measurements follow. The HSE06 gap, against AlScN, AlBN, AlYN and ZnMgO films: 12% off on 13 values (mark 10%); the changes are 39% off; 7 of 8 go the right way. This missed our marks."], "members": [{"member": "n = 0 (Zn32Mg16O48)", "r²SCAN+rVV10": 2.03, "r²SCAN": 2.07, "PBEsol": 1.48, "LDA": 1.59, "HSE06": 3.34}, {"member": "n = 1 (Zn30Mg16ZrO48)", "r²SCAN+rVV10": 1.87, "r²SCAN": 1.87, "PBEsol": 1.3, "LDA": 1.42, "HSE06": 3.13}, {"member": "n = 2 (Zn28Mg16Zr2O48)", "r²SCAN+rVV10": 2.11, "r²SCAN": 2.12, "PBEsol": 1.54, "LDA": 1.68, "HSE06": 3.31}], "agreement": {"margin": 0.03, "all methods": {"on_each_member's_sign": {"agree": 3, "disagree": 0}, "on_each_pair's_order": {"agree": 2, "disagree": 0, "too_close_to_tell": 1}}, "r²SCAN against r²SCAN+rVV10": {"on_each_member's_sign": {"agree": 3, "disagree": 0}, "on_each_pair's_order": {"agree": 3, "disagree": 0}, "mean_difference": 0.0167, "mean_absolute_difference_as_percent_of_the_mean_size": 0.8, "mean_absolute_difference_in_changes_between_members_as_percent_of_their_mean_size": 16.7}, "PBEsol against r²SCAN+rVV10": {"on_each_member's_sign": {"agree": 3, "disagree": 0}, "on_each_pair's_order": {"agree": 3, "disagree": 0}, "mean_difference": -0.563, "mean_absolute_difference_as_percent_of_the_mean_size": 28.1, "mean_absolute_difference_in_changes_between_members_as_percent_of_their_mean_size": 8.3}, "LDA against r²SCAN+rVV10": {"on_each_member's_sign": {"agree": 3, "disagree": 0}, "on_each_pair's_order": {"agree": 3, "disagree": 0}, "mean_difference": -0.44, "mean_absolute_difference_as_percent_of_the_mean_size": 22.0, "mean_absolute_difference_in_changes_between_members_as_percent_of_their_mean_size": 8.3}, "HSE06 against r²SCAN+rVV10": {"on_each_member's_sign": {"agree": 3, "disagree": 0}, "on_each_pair's_order": {"agree": 2, "disagree": 0, "too_close_to_tell": 1}, "mean_difference": 1.26, "mean_absolute_difference_as_percent_of_the_mean_size": 62.7, "mean_absolute_difference_in_changes_between_members_as_percent_of_their_mean_size": 45.8}}}, {"quantity": "the barrier to uniform reversal by the layered hexagonal structure, in meV per formula unit", "methods_and_checks": ["DFT, from structures that the learned potential PET-MAD proposed. Each semilocal functional has its own relaxations, and any other method is a single point on those of r²SCAN+rVV10. A barrier is its top over the starting state, so it leaves out the larger climb from any lower structure on the way. Barriers have no measured values. The nearest checks against measurements follow, for r²SCAN+rVV10. The steepest slope of a uniform reversal's energy against its polarisation, in stress-free cells, against alloy films' coercive fields: 4.0 times as large on 9 values (mark 50%). This missed our marks. In clamped AlScN it's 6 times. Films switch by nuclei and moving walls. That slope's relative changes, against those of coercive fields: the changes are 39% off; 12 of 14 go the right way. This met our marks."], "members": [{"member": "n = 0 (Zn32Mg16O48)", "r²SCAN+rVV10": 51.2, "r²SCAN": 59.8, "PBEsol": 59.3, "LDA": 56.4, "HSE06": 70.0}, {"member": "n = 1 (Zn30Mg16ZrO48)", "r²SCAN+rVV10": 25.8, "r²SCAN": 33.2, "PBEsol": 33.2, "LDA": 30.8, "HSE06": 40.9}, {"member": "n = 2 (Zn28Mg16Zr2O48)", "r²SCAN+rVV10": 17.8, "r²SCAN": 23.6, "PBEsol": 24.1, "LDA": 22.0, "HSE06": 29.0}], "agreement": {"margin": 2.0, "all methods": {"on_each_member's_sign": {"agree": 3, "disagree": 0}, "on_each_pair's_order": {"agree": 3, "disagree": 0}}, "r²SCAN against r²SCAN+rVV10": {"on_each_member's_sign": {"agree": 3, "disagree": 0}, "on_each_pair's_order": {"agree": 3, "disagree": 0}, "mean_difference": 7.27, "mean_absolute_difference_as_percent_of_the_mean_size": 23.0, "mean_absolute_difference_in_changes_between_members_as_percent_of_their_mean_size": 8.4}, "PBEsol against r²SCAN+rVV10": {"on_each_member's_sign": {"agree": 3, "disagree": 0}, "on_each_pair's_order": {"agree": 3, "disagree": 0}, "mean_difference": 7.27, "mean_absolute_difference_as_percent_of_the_mean_size": 23.0, "mean_absolute_difference_in_changes_between_members_as_percent_of_their_mean_size": 5.4}, "LDA against r²SCAN+rVV10": {"on_each_member's_sign": {"agree": 3, "disagree": 0}, "on_each_pair's_order": {"agree": 3, "disagree": 0}, "mean_difference": 4.8, "mean_absolute_difference_as_percent_of_the_mean_size": 15.2, "mean_absolute_difference_in_changes_between_members_as_percent_of_their_mean_size": 3.0}, "HSE06 against r²SCAN+rVV10": {"on_each_member's_sign": {"agree": 3, "disagree": 0}, "on_each_pair's_order": {"agree": 3, "disagree": 0}, "mean_difference": 15.0, "mean_absolute_difference_as_percent_of_the_mean_size": 47.6, "mean_absolute_difference_in_changes_between_members_as_percent_of_their_mean_size": 22.8}}}, {"quantity": "the barrier on the lowest free path found, in meV per formula unit", "methods_and_checks": ["DFT, from structures that the learned potential PET-MAD proposed. Each semilocal functional has its own relaxations, and any other method is a single point on those of r²SCAN+rVV10. A barrier is its top over the starting state, so it leaves out the larger climb from any lower structure on the way. On a free path the rows of atoms needn't reverse in step, so its barrier depends on the cell's size. The main method is r²SCAN+rVV10. The other methods have only the saddle that is highest in the main one. Barriers have no measured values. The nearest checks against measurements follow, for r²SCAN+rVV10. The steepest slope of a uniform reversal's energy against its polarisation, in stress-free cells, against alloy films' coercive fields: 4.0 times as large on 9 values (mark 50%). This missed our marks. In clamped AlScN it's 6 times. Films switch by nuclei and moving walls. That slope's relative changes, against those of coercive fields: the changes are 39% off; 12 of 14 go the right way. This met our marks."], "members": [{"member": "n = 0 (Zn32Mg16O48)", "note": "Its rows are in step at its top.", "r²SCAN+rVV10": 51.1, "r²SCAN": 59.8, "PBEsol": 59.3, "LDA": 56.3, "HSE06": 70.0}, {"member": "n = 1 (Zn30Mg16ZrO48)", "r²SCAN+rVV10": 23.5, "r²SCAN": 30.8, "PBEsol": 30.8, "LDA": 28.1, "HSE06": 38.7}, {"member": "n = 2 (Zn28Mg16Zr2O48)", "r²SCAN+rVV10": 14.9, "r²SCAN": 19.6, "PBEsol": 20.0, "LDA": 18.0, "HSE06": 25.4}], "agreement": {"margin": 2.0, "all methods": {"on_each_member's_sign": {"agree": 3, "disagree": 0}, "on_each_pair's_order": {"agree": 3, "disagree": 0}}, "r²SCAN against r²SCAN+rVV10": {"on_each_member's_sign": {"agree": 3, "disagree": 0}, "on_each_pair's_order": {"agree": 3, "disagree": 0}, "mean_difference": 6.9, "mean_absolute_difference_as_percent_of_the_mean_size": 23.1, "mean_absolute_difference_in_changes_between_members_as_percent_of_their_mean_size": 11.0}, "PBEsol against r²SCAN+rVV10": {"on_each_member's_sign": {"agree": 3, "disagree": 0}, "on_each_pair's_order": {"agree": 3, "disagree": 0}, "mean_difference": 6.87, "mean_absolute_difference_as_percent_of_the_mean_size": 23.0, "mean_absolute_difference_in_changes_between_members_as_percent_of_their_mean_size": 8.6}, "LDA against r²SCAN+rVV10": {"on_each_member's_sign": {"agree": 3, "disagree": 0}, "on_each_pair's_order": {"agree": 3, "disagree": 0}, "mean_difference": 4.3, "mean_absolute_difference_as_percent_of_the_mean_size": 14.4, "mean_absolute_difference_in_changes_between_members_as_percent_of_their_mean_size": 5.8}, "HSE06 against r²SCAN+rVV10": {"on_each_member's_sign": {"agree": 3, "disagree": 0}, "on_each_pair's_order": {"agree": 3, "disagree": 0}, "mean_difference": 14.9, "mean_absolute_difference_as_percent_of_the_mean_size": 49.8, "mean_absolute_difference_in_changes_between_members_as_percent_of_their_mean_size": 23.2}}}, {"quantity": "the polarisation that reverses by the layered hexagonal structure, in μC/cm²", "methods_and_checks": ["DFT, from structures that the learned potential PET-MAD proposed. Each semilocal functional has its own relaxations, and any other method is a single point on those of r²SCAN+rVV10. The nearest checks against measurements follow, for r²SCAN+rVV10. The polarisation, against the remanent one of AlScN, AlBN, AlYN, AlGdN, GaScN and ZnMgO films: 7% off on 15 values (mark 10%); the changes are 37% off; 6 of 6 go the right way. This met our marks."], "members": [{"member": "n = 0 (Zn32Mg16O48)", "r²SCAN+rVV10": 82.5, "r²SCAN": 82.2, "PBEsol": 82.6, "LDA": 84.9}, {"member": "n = 1 (Zn30Mg16ZrO48)", "r²SCAN+rVV10": 71.4, "r²SCAN": 71.9, "PBEsol": 72.2, "LDA": 73.9}, {"member": "n = 2 (Zn28Mg16Zr2O48)", "r²SCAN+rVV10": 65.5, "r²SCAN": 66.1, "PBEsol": 66.5, "LDA": 67.8}], "agreement": {"margin": 0.3, "all methods": {"on_each_member's_sign": {"agree": 3, "disagree": 0}, "on_each_pair's_order": {"agree": 3, "disagree": 0}}, "r²SCAN against r²SCAN+rVV10": {"on_each_member's_sign": {"agree": 3, "disagree": 0}, "on_each_pair's_order": {"agree": 3, "disagree": 0}, "mean_difference": 0.267, "mean_absolute_difference_as_percent_of_the_mean_size": 0.6, "mean_absolute_difference_in_changes_between_members_as_percent_of_their_mean_size": 5.3}, "PBEsol against r²SCAN+rVV10": {"on_each_member's_sign": {"agree": 3, "disagree": 0}, "on_each_pair's_order": {"agree": 3, "disagree": 0}, "mean_difference": 0.633, "mean_absolute_difference_as_percent_of_the_mean_size": 0.9, "mean_absolute_difference_in_changes_between_members_as_percent_of_their_mean_size": 5.3}, "LDA against r²SCAN+rVV10": {"on_each_member's_sign": {"agree": 3, "disagree": 0}, "on_each_pair's_order": {"agree": 3, "disagree": 0}, "mean_difference": 2.4, "mean_absolute_difference_as_percent_of_the_mean_size": 3.3, "mean_absolute_difference_in_changes_between_members_as_percent_of_their_mean_size": 1.2}}}]}